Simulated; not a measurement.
{"material": "amorphous Ta₀.₈Ba₀.₂O₂.₂ on 4H-SiC", "family": "amorphous insulators on GaN and silicon carbide", "design": {"channel": "4H-SiC", "host": "Ta", "guest": "Ba", "share": 0.2, "nitrogen": 0}, "what": "band alignment of amorphous Ta₀.₈Ba₀.₂O₂.₂ on 4H-SiC(0001)", "method": "The line-up is the mean of 10 stacks in r²SCAN, and the insulator's edges are the median of 6 vibrating cells in dielectric-dependent PBE0. All were quenched with the learned potential PET-MAD. The channel's edges are HSE06's, with spin–orbit coupling. The code is our DFT code, but for the channel's lattice and spin–orbit shift and the permittivity, which are VASP's. The interfaces are abrupt, with no interlayer. A stack has a gap if r²SCAN gives it over 0.3 eV at its one k-point. The others are averaged in, and the barriers are unsound if they are the majority. The optical permittivity is from r²SCAN in VASP.", "check_against_measurements": {"summary": "Barriers for holes were compared with 18 photoemission values from three groups, mostly of simple oxides on GaN. A change of insulator within one group's values was 0.63 eV off, against 1.03 eV for predicting no change, but among the metal oxides alone it was hardly better than predicting no change. Barriers for electrons failed the same check (1.6 eV off, no better than no change), and oxynitrides, the interface's own dipole and the other properties are unchecked.", "properties": {"barrier for holes": {"bar": "missed, with an error in a change of 0.63 eV, where 0.5 was allowed and predicting no change gives 1.03", "least_change_taken_as_resolved": "0.65 eV"}}, "failed": {"barrier for electrons": "an error in a change of 1.63 eV, against a bar of 0.50 and 1.60 for predicting no change"}}, "known_limit": "Against 12 measured cases on GaN and SiC, ten of this method's conduction edges were within about 0.8 eV, as often high as low. MgO's was about 3 eV too low, and that of an oxide of Al and Ti 1.5 eV too high. So a change in the barrier for electrons between insulators was no better than predicting none.", "caveats": ["By our own rule, a cell is partly crystallised if its cations' strongest Bragg peak is over half a perfect crystal's. Glassy ones have 0.15 to 0.4 of it, and some lie between.", "The hybrid's gaps of these glasses can miss those of real films by about 2 eV either way. Silica's is 9.9 eV against a measured 8.9 (Afanas'ev and Stesmans, 2000), and MgO's barriers on GaN are 2.3 eV for holes and 0.1 for electrons, against a measured 1.2 and 2.8 (Supardan and colleagues, 2019)."], "percent_of_stacks_with_a_gap": 100.0, "channel_gap_ev": 3.137, "values": {"electron_barrier_ev": 0.326, "hole_barrier_ev": 2.239, "insulator_gap_ev": 5.702, "density_g_cm3": 6.72, "optical_permittivity": 3.688}, "standard_errors_of_sampling": {"electron_barrier_ev": 0.151, "hole_barrier_ev": 0.147, "insulator_gap_ev": 0.117, "density_g_cm3": 0.136, "optical_permittivity": 0.085}, "partly_crystallised_but_counted_with_the_rest": {"stacks": "0 of 10", "cells_of_the_glass": "0 of 6"}, "definitions": "The barrier for holes is the channel's valence edge less the insulator's, and that for electrons is the insulator's conduction edge less the channel's. By our own rule, the glass's valence edge passes over one filled level for every 20 anions, which in oxides usually puts it 0.2 to 0.7 eV under the highest, and with nitrogen can put it further. Its conduction edge passes over up to as many empty levels that are spread over fewer than ten atoms.", "run_times": ["r²SCAN and HSE06 on the channel's crystal in our DFT code (8 atoms): 8 s on 16 vCPUs (Intel Xeon).", "melt, quench and vibrations of the glass with PET-MAD, 6 runs (96 atoms): 2,279 to 2,693 s each on 4 vCPUs (AMD EPYC).", "r²SCAN relaxation of the glass in our DFT code, 6 runs (96 atoms): 522 to 779 s each on 16 vCPUs (AMD EPYC, Intel Xeon).", "levels of the glass in our DFT code, once with HSE06 and twice with dielectric-dependent PBE0, 6 runs (96 atoms): 203 to 395 s each on 16 vCPUs (AMD EPYC).", "melt and quench of the insulator on the channel with PET-MAD, 10 runs (276 atoms): 1,232 to 2,507 s each on 16 vCPUs (AMD EPYC).", "r²SCAN relaxation of the stack in our DFT code, 10 runs (372 atoms): 193 to 545 s each on 16 vCPUs (AMD EPYC, Intel Xeon)."]}